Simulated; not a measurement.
{"formula": "Sc2O3", "space_group": "Ia-3", "property": "the elastic constants, and the bulk, shear and Young's moduli", "method": {"name": "small strains, starting from the crystal as relaxed in r²SCAN+D4", "program": "our DFT code", "run_in": "r²SCAN+D4", "as_run": ["Our DFT code strained the relaxed crystal, in r²SCAN+D4."], "in_general": "The cell is strained slightly along each independent direction, its atoms are relaxed, and the elastic constants are read from the stresses, in the ground state's own method and magnetic order. The moduli are Hill's means for a dense polycrystal at 0 K. They say how a perfect crystal gives at first, and nothing of when it yields or breaks. Our DFT code, VASP or ABINIT gives the forces and stresses, and our own scripts fit the constants to them. Outside our DFT code they also relax the atoms, and they correct VASP's stress for its cutoff."}, "notes": ["Our DFT code strained the relaxed crystal, in r²SCAN+D4."], "values": {"bulk_modulus_in_GPa": 185, "shear_modulus_in_GPa": 88, "Young's_modulus_in_GPa": 227}, "structure": {"cell": {"a": 9.81}, "sites": [["Sc", "8a", 0, 0, 0], ["Sc", "24d", 0.2859, 0, 0.25], ["O", "48e", 0.0955, 0.1416, 0.6311]], "relaxed_in": "r²SCAN+D4", "starting_structure": "a measured one from the Crystallography Open Database"}, "notes_on_the_results": {"notes": ["Elastic constants in GPa (atoms relaxed under strains of about 1%): C₁₁ = 291, C₁₂ = 132, C₄₄ = 93.9.", "A polycrystal, by Hill's mean: bulk modulus 185 GPa, shear modulus 87.7 GPa, Young's modulus 227 GPa, Poisson's ratio 0.30.", "A scan of these strained cells with the program dftd4 found no sharp step in D4."]}, "run_times": {"this_calculation": ["Our DFT code, r²SCAN+D4 relaxation in a fixed cell for the elastic constants, 3 runs (40 atoms, 4×4×4 k-mesh): from 16 s (3 steps) to 58 s (5 steps) on 16 vCPUs (AMD EPYC), summing to 2.0 min.", "dftd4, D4 dispersion coefficients under strain (40 atoms): 2 s on 4 vCPUs (AMD EPYC).", "Together these used 33 vCPU-minutes."]}}